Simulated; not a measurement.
{"formula": "Ca3Cr3N5", "space_group": "P-1", "property": "plasma frequency and Fermi velocity", "method": {"name": "r²SCAN", "program": "The DFT code and BoltzTraP2 26.3.1", "known_error": "In our tests on 28 metals, its plasma frequencies missed the measured ones by 13% in the median and were mostly too high, most of all in the magnets Fe and FeSn, at 1.7 and 2.6 times the measured."}, "notes": ["BoltzTraP2 interpolated the bands from 1124 irreducible k-points. The sums over the Fermi surface are at 300 K, without spin–orbit coupling. The plasma frequency is Drude's, unscreened. All electrons are taken to have one mean free path λ, which isn't calculated. Correlations that make electrons heavier are left out.", "These are the figures of the magnetic order that is given, and can change much with that order.", "The remaining notes are on the crystal's structure and ground state.", "r²SCAN can give a metal moments that are too large, or that the real one lacks, and can choose the wrong order.", "r²SCAN puts the magnetic metals Cr, Fe and Co too low in energy beside many of their compounds, so this crystal's energy above the hull may be too high."], "caution": "The crystal's structure or ground state is in some doubt; see the notes after the results.", "structure": {"cell": {"a": 5.682, "b": 6.9, "c": 8.255, "alpha": 107.7, "beta": 104.54, "gamma": 96.08}, "sites": [["Ca", "2i", 0.1549, 0.1654, 0.2025], ["Ca", "2i", 0.1659, 0.3645, 0.8818], ["Ca", "2i", 0.3153, 0.924, 0.6081], ["Cr", "2i", 0.2063, 0.4594, 0.5674], ["Cr", "2i", 0.3748, 0.6215, 0.2947], ["Cr", "2i", 0.4011, 0.8191, 0.9693], ["N", "2i", 0.1034, 0.5665, 0.3765], ["N", "2i", 0.26, 0.032, 0.9031], ["N", "2i", 0.2595, 0.7252, 0.1085], ["N", "2i", 0.3397, 0.2117, 0.511], ["N", "2i", 0.4632, 0.6073, 0.7939]], "relaxed_in": "r²SCAN", "starting_structure": "a calculated one from the Materials Project"}, "values": {"plasma_frequency_eV": 0.8, "rms_fermi_velocity_1e5_m_per_s": 1.23, "resistivity_times_mean_free_path_1e-16_ohm_m2": 108, "lowest_plasma_frequency_eV": 0.49, "highest_plasma_frequency_eV": 1.11, "resistivity_times_mean_free_path_along_best_axis_1e-16_ohm_m2": 60.8, "resistivity_times_mean_free_path_along_worst_axis_1e-16_ohm_m2": 219}, "ground_state": {"method": "r²SCAN", "program": "dft", "energy_above_hull_meV_per_atom": 110, "magnetic_order": "antiferromagnetic"}, "notes_on_the_results": {"notes": ["The plasma frequency is 1.11 eV at 4° from c, 0.66 at 13° from [1−10] and 0.49 at 23° from the normal to the bc plane, with a root mean square of 0.80. On their own k-mesh, these sums have 0.21 states per eV and atom at the Fermi level.", "The resistivity times λ is 60.8 × 10⁻¹⁶ Ω m² at 4° from c, 146 at 15° from [1−10] and 219 at 28° from the normal to the ac plane, with a harmonic mean of 108.", "The remaining notes are on the crystal's structure and ground state.", "Without a U, r²SCAN may turn an insulating nitride with moments into a metal: in our tests HSE06 opened a gap of over 0.3 eV in 12 of 40 such metals."]}, "run_times": {"this_property": ["r²SCAN single point with band energies, 6 runs (22 atoms, 330 k-points, spin-polarised): from 2.3 min (bands at 141 k-points) to 4.2 min (bands at 320 k-points) on 16 vCPUs (AMD EPYC), summing to 20 min.", "BoltzTraP2, band interpolation and Boltzmann transport, 3 runs (22 atoms, 8 bands): from 3 s (141 irreducible k-points) to 5 s (1,124 irreducible k-points) on 4 vCPUs (AMD EPYC), summing to 11 s.", "Together these used 5.2 vCPU-hours."]}}